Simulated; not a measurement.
{"formula": "Cu(O2)F", "space_group": "Pmn2_1", "property": "electric field gradients and quadrupole couplings", "method": {"name": "r²SCAN", "program": "dft", "known_error": "In our tests on 74 crystals, none a known magnet or with a U, 83 quadrupole couplings lay typically 10% from the measured ones, but small ones can be far off, and in four salts with nearly degenerate d orbitals Fe's Mössbauer splittings were mostly 1.6 to 3 times too large."}, "notes": ["The gradients are for atoms at rest. Vzz is the tensor's principal value of largest size. A coupling is the size of eQVzz/h, for the isotope's tabulated quadrupole moment Q (Stone, IAEA, INDC(NDS)-0833, 2021). A site's number counts its element's sites in the structure's order.", "The gradients are those of the magnetic state, whose order, uneven filling of the orbitals or slight distortion can give a site a gradient or an asymmetry that the structure's symmetry forbids. Where it makes a site's atoms differ, the largest is given. An NQR line leaves out the hyperfine field of that order, which would split it.", "The remaining notes are on the crystal's structure and ground state.", "r²SCAN can choose the wrong magnetic order, or give one to a crystal that really has none."], "caution": "The crystal's structure or ground state is in some doubt; see the notes after the results.", "values": {"sites": {"Cu": {"Vzz_1e21_V_per_m2": 2.82, "asymmetry": 0.35, "Vzz_axis": "along its bonds to F and O", "isotope": "63Cu", "quadrupole_coupling_size_MHz": 15.0, "highest_NQR_line_MHz": 7.66}, "O1": {"Vzz_1e21_V_per_m2": 22.7, "asymmetry": 0.57, "isotope": "17O", "quadrupole_coupling_size_MHz": 14.1, "highest_NQR_line_MHz": 3.99}, "O2": {"Vzz_1e21_V_per_m2": 18.7, "asymmetry": 0.15, "isotope": "17O", "quadrupole_coupling_size_MHz": 11.6, "highest_NQR_line_MHz": 3.45}, "F": {"Vzz_1e21_V_per_m2": -10.1, "asymmetry": 0.79}}}, "structure": {"cell": {"a": 3.094, "b": 5.77, "c": 4.612}, "sites": [["Cu", "2a", 0, 0.206, 0], ["O", "2a", 0, 0.3977, 0.3384], ["O", "2a", 0, 0.622, 0.3078], ["F", "2a", 0, 0.9854, 0.6762]], "relaxed_in": "r²SCAN", "starting_structure": "a calculated one from the Alexandria database"}, "ground_state": {"method": "r²SCAN", "program": "dft", "energy_above_hull_meV_per_atom": 138, "magnetic_order": "antiferromagnetic"}, "notes_on_the_results": {"notes": ["By Löwdin's projections, Cu's d orbitals hold 9.28 electrons, and dxy + dx²−y² − (dxz + dyz)/2 − dz² is +0.16, with z along the axis of Vzz. These counts move charge from anions to cations, so they compare only between sites with like neighbours, and to about 0.03 electron. A positive imbalance makes Vzz more positive, but uneven p orbitals, which aren't counted, often outweigh it.", "The remaining notes are on the crystal's structure and ground state.", "Without a U, the gap in r²SCAN of a compound with moments on an open d shell can be several times too narrow."]}, "run_times": {"this_property": ["r²SCAN single point with electric field gradients (8 atoms, 432 k-points, spin-polarised): 2.6 min on 4 vCPUs (Intel Xeon).", "r²SCAN single point (8 atoms, 432 k-points, spin-polarised): 3.0 min on 4 vCPUs (Intel Xeon).", "Together these used 22 vCPU-minutes."]}}